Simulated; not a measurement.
{"formula": "La2MgAlSe5", "space_group": "Cmc2_1", "property": "band gap", "method": {"name": "HSE06, without phonons or spin–orbit coupling", "program": "dft", "known_error": "In our tests HSE06 closed several narrow gaps, of up to 0.3 eV, and an optical one of 0.75 eV. A zero can also be false where the real crystal has a lower symmetry."}, "notes": ["The calculation keeps the crystal's symmetry, so it could miss a gap that needs orbitals or charges to order, or atoms to pair."], "values": {"band_gap_eV": 0.0}, "structure": {"cell": {"a": 3.99, "b": 17.724, "c": 12.489}, "sites": [["La", "4a", 0, 0.1204, 0], ["La", "4a", 0, 0.1338, 0.3545], ["Mg", "4a", 0, 0.2032, 0.6526], ["Al", "4a", 0, 0.4421, 0.2443], ["Se", "4a", 0, 0.0403, 0.6389], ["Se", "4a", 0, 0.2928, 0.0091], ["Se", "4a", 0, 0.3155, 0.3094], ["Se", "4a", 0, 0.3518, 0.6757], ["Se", "4a", 0, 0.4948, 0.9094]], "relaxed_in": "r²SCAN+rVV10", "starting_structure": "a calculated one from the Alexandria database"}, "ground_state": {"method": "r²SCAN+rVV10", "program": "dft", "energy_above_hull_meV_per_atom": 86, "band_gap_eV": 0.0, "magnetic_order": "none"}, "run_times": {"this_property": ["HSE06 single point with band energies (18 atoms, 60 k-points, bands at 7 k-points): 59 s on 32 vCPUs (AMD EPYC)."]}}